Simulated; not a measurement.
{"formula": "Cu2CoSiS4", "space_group": "Pmn2_1", "property": "refractive index and optical absorption", "method": {"name": "r²SCAN by independent particles, moved to HSE06's gap, without excitons, local fields, phonons or spin–orbit coupling", "program": "dft", "known_error": "We have no test on magnets, and in our tests on 54 other crystals with direct gaps over 1.2 eV, it missed the refractive index measured below the gap by 3% on average."}, "notes": ["HSE06 can open a false gap in a magnetic chalcogenide, pnictide or intermetallic compound of V, Cr, Fe, Co or Ni that is really a metal, or make a real gap far too wide: in one of our tests three times the measured one.", "The onsets share the error of HSE06's gap. In our tests on 44 magnetic insulators of 3d metals, HSE06 missed the measured gap, mostly an edge of absorption, by 0.7 eV on average, and was usually too wide.", "The remaining notes are on the crystal's structure and ground state.", "r²SCAN can choose the wrong magnetic order, or give one to a crystal that really has none."], "caution": "Some of these results are doubtful; see the notes after them.", "structure": {"cell": {"a": 7.284, "b": 6.354, "c": 6.088}, "sites": [["Cu", "4b", 0.2479, 0.1743, 0], ["Co", "2a", 0, 0.3458, 0.4861], ["Si", "2a", 0, 0.67, 0.9883], ["S", "2a", 0, 0.3551, 0.8653], ["S", "2a", 0, 0.6745, 0.342], ["S", "4b", 0.2404, 0.8338, 0.8722]], "relaxed_in": "r²SCAN", "starting_structure": "a calculated one from the Open Quantum Materials Database"}, "values": {"refractive_index_at_long_wavelengths": 2.64, "electronic_permittivity": 6.96, "refractive_index_at_589_nm": 2.97, "refractive_index_at_589_nm_by_polarisation": {"along a": 2.88, "along b": 3.07, "along c": 2.96}, "birefringence_at_long_wavelengths": 0.111, "birefringence_at_589_nm": 0.184, "abbe_number": null, "onset_of_direct_absorption_at_1_per_μm_eV": 2.35, "onset_above_band_gap_eV": 0.1, "onset_of_direct_absorption_at_10_per_μm_eV": 2.58, "direct_absorption_at_589_nm_per_μm": 0, "efficiency_of_an_ideal_solar_cell_0.5_μm_thick_by_direct_absorption_percent": 14.8}, "ground_state": {"method": "r²SCAN", "program": "dft", "energy_above_hull_meV_per_atom": 0, "magnetic_order": "antiferromagnetic"}, "notes_on_the_results": {"notes": ["Every transition is moved up by 1.44 eV, which makes the least direct gap 2.32 eV, as in HSE06. The band gap in HSE06 is 2.26 eV, and without phonons nothing is absorbed between the two.", "The transition across r²SCAN's least direct gap is forbidden or nearly so: its Kane energy 2|p|²/m is under 0.01 eV. The first transition at that point whose mean Kane energy is 1 eV or more lies 1.92 eV higher.", "The polarisations' onsets lie close together: their spread, from where one reaches 1 per μm to where all do, is 0.03 eV.", "Up to 9 eV, the mean ε₂, smoothed by 0.1 eV, has peaks of 7.3 at 3.1 eV and 9.3 at 6.3 eV.", "The mean index rises by 0.4977 from 656 to 486 nm, for an Abbe number of 4.0, which doesn't count, since the crystal absorbs at or near those wavelengths.", "Sunlight (AM1.5G) offers 9.7 mA/cm² above the band gap of 2.26 eV, of which a film 500 nm thick on a mirror, with no reflection at its front, absorbs 8.2 by direct transitions. With only the radiative loss of a perfect absorber with that gap, a film's efficiency would be 14.8%. That is as uncertain as the absorption near the edge.", "The shift exceeds the gap that it corrects, so the strength of the absorption near the edge is uncertain. Where that absorption is strong, the index is uncertain too, even at long wavelengths. In a magnet one shift for all transitions is crude, and those within an ion's own shell, which colour many such crystals, are missing.", "The order of its spins splits polarisations that the given structure makes alike, so the spread of the onsets is unsure, and the birefringence may owe something to that order.", "The remaining notes are on the crystal's structure and ground state.", "Without a U, the gap in r²SCAN of a compound with moments on an open d shell can be several times too narrow."]}, "run_times": {"this_property": ["HSE06 single point with band energies (32 atoms, 16 k-points, bands at 5 k-points, spin-polarised): 1.9 min on 32 vCPUs (Intel Xeon).", "r²SCAN single point with independent-particle optics (32 atoms, 75 k-points, 298 bands, k·p interpolation between the k-points, spin-polarised): 3.4 min on 16 vCPUs (AMD EPYC).", "r²SCAN single point with independent-particle optics (32 atoms, 75 k-points, 1 k-point for the optics, 63 empty bands, spin-polarised): 98 s on 16 vCPUs (AMD EPYC).", "Together these used 2.3 vCPU-hours."]}}